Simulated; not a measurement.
{"title": "A matched pair for the selective deposition of Co: CCTBA, with BuSH as the inhibitor, on Ru(0001) and on SiO₂", "precursor": "CCTBA [dicobalt hexacarbonyl tert-butylacetylene]", "inhibitor": "BuSH [butanethiol]", "co-reactant": "H₂ [hydrogen]", "series": ["Selective deposition: CCTBA [dicobalt hexacarbonyl tert-butylacetylene], after BuSH [butanethiol], on two surfaces. The first is each member in turn, and the second is amorphous SiO₂ with 4.1 OH per nm²", "Selective deposition: each precursor, after BuSH [butanethiol], on two surfaces. The first is bare Ru(0001), and the second is amorphous SiO₂ with 4.1 OH per nm²"], "method": "Plane-wave PAW DFT, on periodic slabs. Learned potentials quenched any glass and proposed the poses and paths, and r²SCAN+rVV10 refined the lowest, so it gives the structures, bond lengths and charges. The other functionals' energies are single points on those structures, with hybrids only where the slab has a gap. A lower pose or path may exist, and only a few sorts of first reaction were searched. On a layer those were up to three sorts at what is left of the surface, and one attack on the inhibitor.", "known_errors": "Such calculations failed our test of whether they predict a measured selectivity. A kinetic rule, which we fixed beforehand, turned their energies into a call of growth on one surface, on the other, or with no selectivity. It was right for 22 of 50 published cases (44%), where always saying “no selectivity” is right for 25. Of the 25 selective cases it got 6 and had 3 backwards, and it called 9 of the other 25 selective. Where all the functionals agreed it was right for 19 of 38. On 24 further cases it got 11, as does that same guess. This tests the slabs, the energies and that rule together, and says nothing of any one energy's accuracy. The simpler comparisons of rates that are given here weren't tested themselves, and neither they nor the methods' agreement should be read as a forecast of whether or where a film grows. Each surface is one small, ideal patch, which is taken to stay as it is. A rate is that of the most reactive site that was found, however scarce, so a face with few such sites can seem as reactive as one with many. Steps, grain boundaries, dirt, later reactions, the precursor's decomposition in the gas and the growth of nuclei are left out, so a ratio of first steps' rates isn't a film's selectivity. This method's transition states missed our check against measurements: r²SCAN+rVV10 put 18 of 19, mostly of small molecules on silicon and metals, lower against the gas than experiments do, and was off by 0.38 eV on average (76% of their mean size, or 3.7 decades in a rate at 250 °C), and rev-vdW-DF2 by 0.30 eV (59%). A second check judged r²SCAN+rVV10's mean errors by pass marks that we fixed beforehand. Its measurements are mostly of small molecules, and its desorptions mostly of weakly bound ones, near 200 K. The 55 free-energy barriers to desorption from metals were 22% off, mostly too high, which passes, but is no better than guessing one value for all (rev-vdW-DF2 was 30% off, mostly too low, and misses). Without Au and Ag r²SCAN+rVV10's error is 32%, which would miss. The 31 on bare oxides and graphite were 18% off, which passes (rev-vdW-DF2 was 29% off, and misses). The 20 prefactors of desorption were 1.5 decades off, mostly too high, which only just passes, but is no better than guessing one value for all. The 16 free-energy barriers to a first reaction on metals were 26% off, mostly too low, which misses (rev-vdW-DF2 was 26% off, mostly too low, and misses). The 14 free-energy barriers to a layer's decomposition on metals were 51% off, mostly too high, which misses, and is no better than guessing one value for all (rev-vdW-DF2 was 50% off, and misses). The worst was four times too high, in a perfect layer that left its fragments no free site, and 3 more layers gave no value. The 10 chances that a precursor reacts at a collision were 4.2 decades off, too high in 8, which misses, and is no better than guessing one value for all (rev-vdW-DF2 was 4.0 decades off, too high in 8, and misses). About half of those references are our estimates from the dose that saturates a face, whereas the calculation is for its best site. The 12 chances that H₂ or CH₄ reacts at a collision with a metal were 1.6 decades off, too high in 12, which passes (rev-vdW-DF2 was 1.0 decades off, too high in 10, and passes). The 43 full layers' densities were 27% off, which misses. On metals the outcome was right for 42 of 43 molecules that react on heating, and 18 of 27 that leave whole, which misses. Another 5 of its slowest cases hadn't ended. No rate was checked for a precursor of Mo, Ru or Hf, on a native oxide, or for any precursor on a layer. The SiO₂ slab isn't in its lowest form. The values here count from the slab as it was prepared, unless they say otherwise.", "definitions": "Energies are electronic ones, in eV, with no zero-point term. A binding energy, a top and a reaction energy count from the surface and the molecule apart, and are negative where they lie lower. A reaction's top is its highest saddle, or what stands in for one, and its products may lie higher still. Its barrier is that top above the whole molecule's bound state, as it's given. No barrier was searched between that state and the gas or a path's start, so the desorption barrier is taken as the binding's size. A reaction's values are those of the site where its path was followed, and its product may lie lower at another. A table of the fastest reaction's rates takes each method's own fastest at each temperature. But on a layer each reaction's way in from the gas was followed too, and gives the top where it's the harder step. A layer's loss counts from the intact layer, with any co-reactant apart. It's that of one of the better-held molecules, so a weaker one may go sooner, and the last ones later. A method that has no value for it is given r²SCAN+rVV10's in the fates. Those and the uptakes are a freshly dosed layer's, before any co-reactant. A star marks what is bound to the surface, and ·H a molecule or ligand that has taken up a hydrogen.", "rates": {"about": "Rates are by transition-state theory, from each named method's energies on r²SCAN+rVV10's structures, with a value for each temperature. The spread is the range of the methods' logarithms. rev-vdW-DF2 and optB88-vdW are close kin, so their agreement shows little. Gases are ideal, with their translation, rigid rotation, symmetry number and spin. Calculated vibrations are r²SCAN+rVV10's harmonic ones, of the whole molecule and of the surface's light atoms that it engages. A small imaginary one counts as real, and any under 50 cm⁻¹ is raised to that. Estimated vibrations come from a rule of ours, which turns a gas's rigid motions into soft vibrations and is fitted to calculated ones, so their prefactors are only typical ones. On 919 calculated states, most of them outside that fit, it misses the free energy's thermal part by 12% on average (about 13-fold in a rate at 280 °C), and by far more with bulky ligands, so it's shifted to match a like calculated state where there is one. For a bulky precursor that is bonded or reacting on an insulator's layer, that shift instead comes from fits of ours to how tightly its structure is held, made on about 4,000 calculated states. With each face left out in turn, they miss those states' thermal part by 5% on average (about threefold in a rate at 250 °C). They're less sure in the most crowded states, and at a top that is no saddle. On a conductor's layer the same fits are used, and are less sure, since they were made on insulators. They're corrected there by half of their mean miss on the clean face, for that precursor or else for others. Every site is taken to cover 0.2 nm², to match the calculated one, to ignore its neighbours and to trap each molecule that strikes it while it's empty. Desorption follows from that by detailed balance. “At once” marks a constant over kT/h, about 10¹³ s⁻¹, where this theory fails and no spread is given. A reaction's rate is how fast an unreacted site is converted for good, if that were its only reaction. A product can fall back until its by-product leaves, or until a further step uses it up, which is assumed to take a second. Only the time that a site spends unreacted is counted, so a rate can exceed that step's. A layer's group that leaves as a molecule counts as lost only once it's in the gas. An H atom that splits off an arriving molecule on a metal is assumed not to return. The rate includes the wait for a molecule, so it can't exceed the collisions, and methods that all reach that limit may still differ on the barrier. Tunnelling, other conformers and a weakly bound molecule's free gliding are left out, so the spread isn't the whole error. These are single steps on an ideal face, and not rates of growth.", "celsius": [150, 250, 350], "pressures_Pa": {"precursor": 10, "inhibitor": 100, "co-reactant": 100}}, "surfaces": {"Ru(0001)": {"is": "bare Ru(0001)", "work_function_eV": {"r²SCAN+rVV10": 5.15}}, "SiO₂": {"is": "amorphous SiO₂ with 4.1 OH per nm²", "note": "This is one patch of 1.5 nm² of one glass, whose sites differ from each other and from other patches'. It has strained small rings, and hollows about 5 Å deep.", "slab's_band_edges_from_the_vacuum_eV": {"r²SCAN+rVV10": {"highest_filled": -8.15, "lowest_empty": -1.93}, "HSE06-D3(BJ)": {"highest_filled": -9.09, "lowest_empty": -1.75}}}}, "precursor_on_the_clean_surfaces": {"Ru(0001)": {"cell": "1.01 nm², 64 atoms before the gas, 3×3 k-points and 540 eV", "doubts": ["Some of these results are doubtful; see the notes after them."], "whole_molecule": {"held_by": "15 bonds between its C and the face's Ru, 6 bonds between its Co and the face's Ru and 4 bonds between its O and the face's Ru", "shortest_distances_Å": {"its C to the face's Ru": 2.08, "its Co to the face's Ru": 2.58, "its O to the face's Ru": 2.15}, "its_most_stretched_bond": "C–Co, by 35%", "bader_charge_of_the_bound_molecule_e": -2.35, "binding_energy_eV": {"r²SCAN+rVV10": -7.26, "rev-vdW-DF2": -6.34, "optB88-vdW": -5.81, "spread": "1.45 eV (20%)"}, "vibrations": "calculated", "desorption": {"log10_prefactor_per_second_at_250_C": 23.2, "log10_rate_constant_per_second": {"r²SCAN+rVV10": [-64.7, -47.8, -36.5], "rev-vdW-DF2": [-53.6, -38.9, -29.0], "optB88-vdW": [-47.4, -33.9, -24.8], "spread": [17.3, 13.9, 11.7]}}}, "fastest_reaction_by_r²SCAN+rVV10_at_250_C": {"equation": "CCTBA → C₁₂H₉Co₂O₆* + H*, by C–H scission", "sort": "scission of one of its C–H bonds", "lengths_at_its_top_Å": {"C–H, parting": 1.61}, "bader_charge_of_the_gas's_atoms_at_its_end_e": -2.62, "reaction_energy_eV": {"r²SCAN+rVV10": -7.82, "rev-vdW-DF2": -6.85, "optB88-vdW": -6.31, "spread": "1.51 eV (19%)"}, "vibrations": "calculated", "log10_prefactor_per_second_at_250_C": 13.6}, "other_reactions": [{"equation": "CCTBA → Co₂(CO)₅(C₆H₁₀)* + CO*", "doubts": ["Some of these results are doubtful; see the notes after them."], "r²SCAN+rVV10": {"reaction_energy_eV": -7.62}, "notes_on_the_results": {"doubts": ["Another proposed path, which might be lower, came to nothing in DFT.", "In its product's settled form a further bond (Co–C) is 40% longer than in the gas, and so has all but parted.", "Its reaction energy is that of a lower form of the product, to which no way was calculated."]}}, {"equation": "CCTBA → Co₂(CO)₆* + C₆H₁₀*", "doubts": ["Some of these results are doubtful; see the notes after them."], "r²SCAN+rVV10": {"reaction_energy_eV": -7.45}, "notes_on_the_results": {"doubts": ["At 250 °C its product mostly falls back.", "One of its bonds parts where no saddle was located, so its saddle is that of another stage.", "Its saddle is very loose, or another motion's.", "In its product's settled form a further bond (Co–C) is 38% longer than in the gas, and so has all but parted.", "On its path the molecule comes near its periodic image, so the values include that contact.", "Its reaction energy is that of a lower form of the product, to which no way was calculated."]}}], "notes_on_the_results": {"doubts": ["The bound molecule has a bond far longer than in the gas (C–Co, by 35%), so it's only loosely called whole."]}}, "SiO₂": {"cell": "1.45 nm², 101 atoms before the gas, 1×1 k-points and 540 eV", "whole_molecule": {"held_by": "2 hydrogen bonds between its O and the face's H", "shortest_distances_Å": {"its O to the face's H": 2.08}, "bader_charge_of_the_bound_molecule_e": 0.0, "binding_energy_eV": {"r²SCAN+rVV10": -1.11, "rev-vdW-DF2": -0.89, "optB88-vdW": -1.36, "HSE06-D3(BJ)": -1.17, "ωB97M-V": -1.16, "spread": "0.47 eV (42%)"}, "vibrations": "calculated", "desorption": {"log10_prefactor_per_second_at_250_C": 19.5, "log10_rate_constant_per_second": {"r²SCAN+rVV10": [7.7, 9.9, 11.5], "rev-vdW-DF2": [10.2, 12.0, "at once"], "optB88-vdW": [4.7, 7.5, 9.4], "HSE06-D3(BJ)": [7.0, 9.4, 11.0], "ωB97M-V": [7.1, 9.5, 11.1], "spread": [5.5, 4.5, null]}}}, "fastest_reaction_by_r²SCAN+rVV10_at_250_C": {"equation": "CCTBA → Co₂(CO)₅(C₆H₁₀)* + CO", "doubts": ["Its top is the highest structure on the lowest way through all that DFT's search calculated, and may be no true saddle.", "Some of these results are doubtful; see the notes after them."], "sort": "loss of its CO to the gas", "lengths_at_its_top_Å": {"Co–C, parting": 3.62, "Co–O, forming": 3.87}, "reaction_energy_with_the_by_product_in_the_gas_eV": {"r²SCAN+rVV10": 0.64, "rev-vdW-DF2": 0.72, "optB88-vdW": 0.42, "HSE06-D3(BJ)": 0.54, "ωB97M-V": 0.4, "spread": "0.32 eV (50%)"}, "the_same_with_the_product_settled_to_a_lower_form_which_the_rates_do_not_use_eV": {"r²SCAN+rVV10": 0.29, "rev-vdW-DF2": 0.41, "optB88-vdW": -0.07, "HSE06-D3(BJ)": 0.12, "ωB97M-V": -0.03, "spread": "0.48 eV (166%)"}, "desorption_barrier_of_the_by_product_eV": {"r²SCAN+rVV10": 0.25, "rev-vdW-DF2": 0.21, "optB88-vdW": 0.34, "HSE06-D3(BJ)": 0.27, "ωB97M-V": 0.27, "spread": "0.13 eV (52%)"}, "vibrations": "calculated and estimated", "log10_prefactor_per_second_at_250_C": 15.2, "notes_on_the_results": {"doubts": ["An approximate top stands in for its transition state, so its rate is rough.", "Its top has no imaginary vibration among the atoms that were moved, so it's very flat, or needs more of the face to move."]}}, "other_reactions": [{"equation": "O–H* + CCTBA → O–Co₂(CO)₆(C₆H₁₀·H)*", "r²SCAN+rVV10": {"reaction_energy_eV": -0.41}, "notes_on_the_results": {"doubts": ["At 250 °C its product mostly falls back."]}}]}}, "inhibitor_on_the_clean_surfaces": {"Ru(0001)": {"cell": "1.01 nm², 64 atoms before the gas, 3×3 k-points and 510 eV", "whole_molecule": {"held_by": "2 bonds between its S and the face's Ru", "shortest_distances_Å": {"its S to the face's Ru": 2.3}, "bader_charge_of_the_bound_molecule_e": -0.01, "binding_energy_eV": {"r²SCAN+rVV10": -2.08, "rev-vdW-DF2": -1.77, "optB88-vdW": -1.71, "spread": "0.37 eV (18%)"}, "vibrations": "calculated", "desorption": {"log10_prefactor_per_second_at_250_C": 18.3, "log10_rate_constant_per_second": {"r²SCAN+rVV10": [-5.8, -1.2, 1.9], "rev-vdW-DF2": [-2.1, 1.8, 4.5], "optB88-vdW": [-1.4, 2.4, 4.9], "spread": [4.4, 3.6, 3.0]}}}, "fastest_reaction_by_r²SCAN+rVV10_at_250_C": {"equation": "BuSH → SBu* + H*, by S–H scission", "sort": "scission of its S–H bond", "lengths_at_its_top_Å": {"S–H, parting": 1.4}, "bader_charge_of_the_gas's_atoms_at_its_end_e": -0.54, "vibrations": "calculated", "log10_prefactor_per_second_at_250_C": 12.3}, "other_reactions": [{"equation": "BuSH → C₄H₉S* + H*, by C–H scission", "doubts": ["Some of these results are doubtful; see the notes after them."], "notes_on_the_results": {"doubts": ["Its reaction energy is that of a lower form of the product, to which no way was calculated."]}}]}, "SiO₂": {"cell": "1.45 nm², 101 atoms before the gas, 1×1 k-points and 540 eV", "whole_molecule": {"held_by": "2 hydrogen bonds between its S and the face's H", "shortest_distances_Å": {"its S to the face's H": 2.17}, "bader_charge_of_the_bound_molecule_e": 0.09, "binding_energy_eV": {"r²SCAN+rVV10": -0.94, "rev-vdW-DF2": -0.9, "optB88-vdW": -1.14, "HSE06-D3(BJ)": -1.03, "ωB97M-V": -0.94, "spread": "0.24 eV (26%)"}, "vibrations": "calculated", "desorption": {"log10_prefactor_per_second_at_250_C": 17.4, "log10_rate_constant_per_second": {"r²SCAN+rVV10": [7.6, 9.5, 10.8], "rev-vdW-DF2": [8.1, 9.9, 11.1], "optB88-vdW": [5.2, 7.5, 9.1], "HSE06-D3(BJ)": [6.5, 8.6, 10.0], "ωB97M-V": [7.6, 9.5, 10.8], "spread": [2.9, 2.4, 2.0]}}}, "fastest_reaction_by_r²SCAN+rVV10_at_250_C": {"equation": "OH* + BuSH → SBu* + H₂O", "sort": "condensation of its S–H with the face's O–H group", "lengths_at_its_top_Å": {"S–H, parting": 1.68, "Si–O, parting": 1.74, "H–O, forming": 1.16, "Si–S, forming": 2.47}, "desorption_barrier_of_the_by_product_eV": {"r²SCAN+rVV10": 0.2, "rev-vdW-DF2": 0.06, "optB88-vdW": 0.13, "HSE06-D3(BJ)": 0.06, "ωB97M-V": 0.17, "spread": "0.14 eV (70%)"}, "vibrations": "calculated", "log10_prefactor_per_second_at_250_C": 11.9}, "other_reactions": [{"equation": "BuSH → SBu* + H*, by S–H scission, opening one of the face's Si–O bonds", "notes_on_the_results": {"doubts": ["At 250 °C its product mostly falls back.", "A path with a saddle 0.12 eV lower was passed over, for its poorer product or its other stages."]}}]}}, "inhibitor_layers": {"Ru(0001)": {"form": "a layer of C₄H₉S from BuSH, held by S–Ru bonds (BuSH → C₄H₉S* + ½ H₂)", "molecules_in_the_cell": 9, "molecules_per_nm2": 5.7, "height_Å": 7.7, "bonds_to_the_face": {"S–Ru": {"for_each_molecule": 2.8, "mean_Å": 2.37}}, "share_of_the_face_hidden_from_above": 0.99, "widest_opening_from_above_Å": 0.2, "widest_opening_with_one_missing_Å": 2.3, "energy_of_adding_the_first_eV": {"r²SCAN+rVV10": -2.93, "rev-vdW-DF2": -2.64, "optB88-vdW": -2.6, "spread": "0.33 eV (11%)"}, "loss_by_heat": {"equation": "C₄H₉S* → C₄H₉* + S*", "doubts": ["Some of these results are doubtful; see the notes after them."], "reaction_energy_eV": {"r²SCAN+rVV10": 0.16, "rev-vdW-DF2": 0.11, "optB88-vdW": 0.09, "spread": "0.07 eV (44%)"}, "vibrations": "calculated and estimated", "log10_rate_of_crossing_its_top_per_molecule_per_second": {"r²SCAN+rVV10": [4.7, 6.3, 7.4], "rev-vdW-DF2": [5.4, 6.8, 7.8], "optB88-vdW": [5.0, 6.5, 7.6], "spread": [0.7, 0.5, 0.4]}, "notes_on_the_results": {"doubts": ["By r²SCAN+rVV10 at 250 °C its product mostly falls back, so its rate of crossing is an upper limit on its decomposing by this path.", "In C₄H₉S* → C₄H₉* + S* nothing was followed to the gas. Its products were reached by no joined path, and may still lie far above their lowest places. So the molecule may decompose nearly as fast as it crosses that top.", "Its reaction energy is that of a lower form of the product, to which no way was calculated.", "The layer is crowded, in that its weakest molecule gains 1.0 eV less than a lone one in r²SCAN+rVV10. Any one molecule's loss can relieve that, so a fast loss may only thin the layer.", "Some states of C₄H₉S* → C₄H₈ + SH* were found at another of the layer's molecules than its first path, so the atoms that are listed for those may be a bystander's."]}}, "loss_by_H₂": {"equation": "C₄H₉S* + H₂ → BuSH + H*", "doubts": ["Some of these results are doubtful; see the notes after them."], "note": "In r²SCAN+rVV10 its top is crossed far faster than this, and the rate is set by the escape of what leaves.", "reaction_energy_with_the_by_product_adsorbed_eV": {"r²SCAN+rVV10": 0.46, "rev-vdW-DF2": 0.58, "optB88-vdW": 0.65, "spread": "0.19 eV (41%)"}, "reaction_energy_with_the_by_product_in_the_gas_eV": {"r²SCAN+rVV10": 1.57, "rev-vdW-DF2": 1.49, "optB88-vdW": 1.74, "spread": "0.25 eV (16%)"}, "vibrations": "calculated", "log10_rate_per_molecule_per_second": {"r²SCAN+rVV10": [-9.5, -5.2, -2.9], "rev-vdW-DF2": [-7.8, -4.5, -2.4], "optB88-vdW": [-10.8, -6.9, -4.3], "spread": [3.0, 2.4, 1.9]}, "notes_on_the_results": {"doubts": ["Another proposed path, which might be lower, came to nothing in DFT.", "A stretch of its way has no located saddle, and a higher one may lie there.", "Its saddle is very loose, or another motion's.", "This is of H₂'s binding. No bound state of the whole molecule was found.", "The layer is crowded, in that its weakest molecule gains 1.0 eV less than a lone one in r²SCAN+rVV10. Any one molecule's loss can relieve that, so a fast loss may only thin the layer."]}}}, "SiO₂": {"form": "a layer of C₄H₉S from BuSH, held by S–Si bonds, in place of some of the face's OH (BuSH + OH* → C₄H₉S* + H₂O)", "molecules_in_the_cell": 5, "molecules_per_nm2": 3.4, "height_Å": 3.5, "bonds_to_the_face": {"S–Si": {"for_each_molecule": 1.0, "mean_Å": 2.11}}, "share_of_the_face_hidden_from_above": 0.94, "widest_opening_from_above_Å": 1.6, "widest_opening_with_one_missing_Å": 2.4, "face's_protons_left_in_the_cell": {"O–H": 1}, "energy_of_adding_the_first_eV": {"r²SCAN+rVV10": 0.24, "rev-vdW-DF2": 0.19, "optB88-vdW": 0.06, "HSE06-D3(BJ)": 0.06, "ωB97M-V": 0.2, "spread": "0.18 eV (75%)"}, "notes_on_the_results": {"doubts": ["By r²SCAN+rVV10 this form wouldn't be taken up in 100 s at 100 Pa and then stay for a second, between 100 and 300 °C, so the layer may not form.", "At 200 °C, with the inhibitor at 100 Pa and what it gives off at 0.1 Pa, this layer's free energy is about 1.7 eV a cell above that of the clean face, by r²SCAN+rVV10 and a lone molecule's thermal terms. So it would fill only with more of the inhibitor, or less of that gas."]}}}, "precursor_on_a_full_layer": {"Ru(0001)": {"note": "These take the layer as given, though r²SCAN+rVV10 doesn't show it to stay at 150 or 250 or 350 °C.", "not_searched": ["The clean face's reaction CCTBA → Co₂(CO)₆* + C₆H₁₀* wasn't searched here."], "whole_molecule": {"held_by": "no bond or hydrogen bond, going by distances", "shortest_distances_Å": {"its H to an inhibitor's H": 2.21}, "height_of_its_Co_above_the_undisturbed_layer's_highest_heavy_atom_Å": 3.4, "bader_charge_of_the_bound_molecule_e": -0.15, "binding_energy_eV": {"r²SCAN+rVV10": -0.67, "rev-vdW-DF2": -0.6, "optB88-vdW": -0.92, "spread": "0.32 eV (48%)"}, "vibrations": "estimated", "desorption": {"log10_rate_constant_per_second": {"r²SCAN+rVV10": [12.2, "at once", "at once"], "rev-vdW-DF2": ["at once", "at once", "at once"], "optB88-vdW": [9.3, 11.1, 12.4]}}}}, "SiO₂": "It wasn't calculated, since this layer isn't shown to stay at any of these temperatures, by any of the methods."}, "precursor_on_a_layer_with_one_molecule_missing": {"Ru(0001)": {"note": "These take the layer as given, though r²SCAN+rVV10 doesn't show it to stay at 150 or 250 or 350 °C.", "not_searched": ["The clean face's reaction CCTBA → Co₂(CO)₆* + C₆H₁₀* wasn't searched here."], "whole_molecule": {"held_by": "no bond or hydrogen bond, going by distances", "shortest_distances_Å": {"its O to an inhibitor's H": 2.49}, "height_of_its_Co_above_the_undisturbed_layer's_highest_heavy_atom_Å": 2.6, "bader_charge_of_the_bound_molecule_e": -0.25, "binding_energy_eV": {"r²SCAN+rVV10": -0.78, "rev-vdW-DF2": -0.66, "optB88-vdW": -1.01, "spread": "0.35 eV (45%)"}, "vibrations": "estimated", "desorption": {"log10_prefactor_per_second_at_250_C": 18.9, "log10_rate_constant_per_second": {"r²SCAN+rVV10": [11.0, 12.5, "at once"], "rev-vdW-DF2": [12.3, "at once", "at once"], "optB88-vdW": [8.2, 10.3, 11.6], "spread": [4.1, null, null]}}}, "fastest_reaction_by_r²SCAN+rVV10_at_250_C": {"equation": "CCTBA → C₁₂H₉Co₂O₆* + H*, by C–H scission", "doubts": ["Its way in between the inhibitors wasn't followed all the way from the gas, and may have a higher point.", "Some of these results are doubtful; see the notes after them."], "sort": "scission of one of its C–H bonds", "lengths_at_its_top_Å": {"C–H, parting": 1.7}, "reaction_energy_eV": {"r²SCAN+rVV10": 1.34, "rev-vdW-DF2": 1.89, "optB88-vdW": 1.44, "spread": "0.55 eV (41%)"}, "vibrations": "estimated", "log10_prefactor_per_second_at_250_C": 10.1, "notes_on_the_results": {"doubts": ["By r²SCAN+rVV10 at 250 °C its H could return within a second, so its rate holds only if that H is carried off."]}}}, "SiO₂": "It wasn't calculated, since this layer isn't shown to stay at any of these temperatures, by any of the methods."}, "comparison": {"about": "These are calculated steps on ideal slabs, and no forecast of whether or where a film grows, even where the methods agree. A rule that we built on such steps called 22 of 50 published cases of selective deposition rightly (44%), where always saying “no selectivity” gets 25. What follows comes from the same states as the rates above. The precursor's uptake is how often an empty site gains it for at least a second. Where the bound molecule stays that long, every collision is assumed to count, less any that a calculated saddle before that state turns back. Otherwise it's the collisions times the chance of its likeliest reaction that leaves its central atom there. It has a range where a product can fall back or carry that atom off, or where the whole molecule, if it ignored its neighbours, would fill most sites but leaves within a second, as the further step that uses that state up takes a second or no time. Where r²SCAN+rVV10 has a by-product leave within that second, its calculated exit is the further step, and gives no range. By our own criterion the inhibitor stays where a lone molecule takes the layer's form within 100 s at 100 Pa, and then can't return to the gas within a second. A form that loses an H to a metal, or an acidic one to a bare metallic nitride's N or a metal's adsorbed O (whose hop to the metal is assumed), stays instead unless it's over 0.2 eV uphill in free energy, with that H adsorbed or gone as H₂ at 0.1 Pa, and always where we lack the H's energy. The layer is then taken to be complete, unless heat removes one of its molecules, or takes one over the top of a scission on a metal (other than a β hydrogen's), within a second, which may only thin it, and the precursor then has no rate. Nor has it where a form that wouldn't last crosses such a top, or loses one of two fragments other than H, sooner than it returns to the gas. Otherwise, where no form stays the surface is taken to be clean, though a few molecules may still break there, and where only another form does, whose layer wasn't calculated, the precursor has no rate. A layer is full by our own cut-off on what a further molecule gains, and a missing molecule's site is as it was before the inhibitor came. Further bonds, cross-links and reactions of a molecule's leftover ligands are left out, and only a few sorts of loss were searched. A form that has given off a by-product is assumed not to return, though on a hydroxylated oxide it might, by taking a neighbouring OH's proton.", "the_inhibitor's_fate": {"Ru(0001)": {"r²SCAN+rVV10": ["thins or decomposes", "thins or decomposes", "thins or decomposes"], "rev-vdW-DF2": ["thins or decomposes", "thins or decomposes", "thins or decomposes"], "optB88-vdW": ["thins or decomposes", "thins or decomposes", "thins or decomposes"]}, "SiO₂": {"r²SCAN+rVV10": ["reacts too slowly to stay", "reacts too slowly to stay", "reacts too slowly to stay"], "rev-vdW-DF2": ["reacts too slowly to stay", "reacts too slowly to stay", "reacts too slowly to stay"], "optB88-vdW": ["reacts too slowly to stay", "reacts too slowly to stay", "reacts too slowly to stay"], "HSE06-D3(BJ)": ["reacts too slowly to stay", "reacts too slowly to stay", "reacts too slowly to stay"], "ωB97M-V": ["reacts too slowly to stay", "reacts too slowly to stay", "reacts too slowly to stay"]}}, "log10_of_the_precursor's_uptake_on_Ru(0001)_over_that_on_SiO₂": {"without the inhibitor": {"r²SCAN+rVV10": ["12.2 to 13.6", 11.8, 10.6], "rev-vdW-DF2": [13.5, 11.7, 10.5], "optB88-vdW": [8.5, 7.7, 7.2], "spread": [5.1, 4.1, 3.4]}}, "at_250_C": {"the inhibitor": "By r²SCAN+rVV10, on Ru(0001) the inhibitor thins or decomposes, and on SiO₂ it reacts too slowly to stay. On Ru(0001) heat breaks up a better-held molecule of the layer in very roughly 10^-6 s (C₄H₉S* → C₄H₉* + S*, +0.2 eV), though its fragments may rejoin. What that leaves can differ from the calculated gap.", "without the inhibitor": "By r²SCAN+rVV10, on Ru(0001) the precursor binds by 7.3 eV and stays, and is assumed to be taken up at every collision, which is an upper limit, as any barrier on its way in is left out. On Ru(0001) its bound state already has a bond far longer than in the gas, and so is partly reacted. On SiO₂ the precursor is taken up by reacting (CCTBA → Co₂(CO)₅(C₆H₁₀)* + CO), at very roughly 10^-8 s⁻¹. On SiO₂ the top is approximate, so the rate is rough. Its calculated uptake is at least tenfold faster on Ru(0001) by all 3 methods."}}, "run_times": {"about": "Measured hours of all the calculations that this pair draws on, most of which other records share. A card is a GPU.", "programs": ["dft", "dft", "PET-MAD-S 1.6.0", "dft-python", "simple-dftd3 1.7"], "r²SCAN+rVV10": {"core_hours": 2948.4}, "rev-vdW-DF2": {"core_hours": 327.85}, "optB88-vdW": {"core_hours": 344.51}, "HSE06-D3(BJ)": {"core_hours": 45.26, "card_hours": 0.09}, "ωB97M-V": {"core_hours": 226.76, "card_hours": 0.15}, "searches, and other runs": {"core_hours": 1270.21, "card_hours": 0.33}}}